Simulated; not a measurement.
{"formula": "C12H24N10O8Zn", "space_group": "P-1", "property": "spin–orbit splittings at the band edges", "method": {"name": "r²SCAN with spin–orbit coupling", "program": "dft", "known_error": "In our tests on 11 semiconductors with no atom heavier than tellurium, r²SCAN's split-off energies were typically 5% under the measured ones (in Carrier and Wei, arXiv:cond-mat/0403409), while its gaps are usually too narrow, and its spin splittings have had only one test against measurement (Sakano et al., arXiv:1205.3005)."}, "notes": ["The bands, and so the gap, were made self-consistent with spin–orbit coupling, with no atom moved.", "The crystal has an inversion, which with time reversal keeps every level twofold, so no band's spins are split.", "Coordinates of k are in the reciprocal axes of the conventional cell.", "The remaining notes are on the crystal's structure and ground state.", "In a crystal of molecules, the gap in r²SCAN+rVV10 was typically 35 to 45% narrower than by G₀W₀ in our tests."], "values": {"r²SCAN_gap_without_the_coupling_eV": 3.45, "r²SCAN_gap_with_the_coupling_eV": 3.45, "valence_top_at": "zone-boundary point k = (0.5, 0, 0)", "conduction_bottom_at": "near k = (0.34, 0.19, 0.51)", "valence_spin_splitting_meV": 0, "valence_spin_splitting_coefficient_α_eV_Å": 0, "conduction_spin_splitting_meV": 0, "conduction_spin_splitting_coefficient_α_eV_Å": 0}, "structure": {"cell": {"a": 7.873, "b": 8.583, "c": 8.542, "alpha": 84.44, "beta": 65.41, "gamma": 70.35}, "sites": [["Zn", "1a", 0, 0, 0], ["C", "2i", 0.0036, 0.1617, 0.2939], ["C", "2i", 0.0387, 0.7788, 0.5438], ["C", "2i", 0.0964, 0.292, 0.4743], ["C", "2i", 0.2068, 0.794, 0.406], ["C", "2i", 0.2675, 0.9242, 0.6042], ["C", "2i", 0.3228, 0.8665, 0.4382], ["O", "2i", 0.0965, 0.7554, 0.0543], ["O", "2i", 0.2959, 1.0008, 0.9336], ["O", "2i", 0.3476, 0.5122, 0.8037], ["O", "2i", 0.4174, 0.2448, 0.993], ["N", "2i", 0.0908, 0.3341, 0.6235], ["N", "2i", 0.1049, 0.9117, 0.7368], ["N", "2i", 0.2418, 0.3904, 0.5801], ["N", "2i", 0.2482, 0.3211, 0.3414], ["N", "2i", 0.3353, 0.3829, 0.4118], ["H", "2i", 0.033, 0.71, 0.1671], ["H", "2i", 0.1317, 0.1723, 0.1842], ["H", "2i", 0.1788, 0.6659, 0.964], ["H", "2i", 0.2455, 0.7504, 0.2767], ["H", "2i", 0.3035, 0.4735, 0.7262], ["H", "2i", 0.3324, 0.0951, 0.9504], ["H", "2i", 0.3536, 0.9815, 0.6353], ["H", "2i", 0.3756, 0.9046, 0.9728], ["H", "2i", 0.3504, 0.2859, 0.1157], ["H", "2i", 0.4018, 0.3433, 0.9235], ["H", "2i", 0.455, 0.8796, 0.3346], ["H", "2i", 0.4592, 0.5495, 0.7258]], "relaxed_in": "r²SCAN+rVV10", "starting_structure": "a measured one from the Crystallography Open Database"}, "ground_state": {"method": "r²SCAN+rVV10", "program": "dft", "energy_above_hull_meV_per_atom": 182, "magnetic_order": "none"}, "notes_on_the_results": {"notes": ["Without the coupling, neither edge is a threefold level that lies clear of the other bands, so no split-off energy is given.", "The remaining notes are on the crystal's structure and ground state.", "Its volume ends 5% smaller than in the measured structure from which it began. The calculation leaves out thermal and zero-point expansion."]}, "run_times": {"this_property": ["r²SCAN single point, 2 runs (55 atoms): 11 s (80 k-points) and 12 s (3×3×3 k-mesh) on 16 vCPUs.", "r²SCAN single point with band energies, 3 runs (55 atoms, 3×3×3 k-mesh): from 23 s (bands at 30 k-points) to 46 s (bands at 108 k-points) on 16 vCPUs (Intel Xeon), summing to 99 s.", "r²SCAN+SOC single point with band energies (55 atoms, 3×3×3 k-mesh, with a search for the band edges over many further k-points): 25 s on 16 vCPUs (Intel Xeon).", "Together these used 39 vCPU-minutes."]}}